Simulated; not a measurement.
{"formula": "Mg2ZnO3", "space_group": "P-3m1", "property": "shifts of the vibrations at Γ with pressure", "method": {"name": "harmonic modes at Γ, from force constants by perturbation theory in r²SCAN, in cells with 2% less and more volume, with the shape and atoms relaxed", "program": "The DFT code, with our own scripts for the modes and their slopes", "known_error": "In our tests on 14 insulators without moments, half of 62 measured slopes, all under 10 cm⁻¹ per GPa, were met within 0.4, and nine in ten within 1.1."}, "notes": ["A Grüneisen parameter is −d ln ν/d ln V, and a slope is that times the frequency over the bulk modulus, both at zero pressure and 0 K.", "In our tests, two codes' Grüneisen parameters differed by up to 0.15 for lines above 170 cm⁻¹, and mostly by up to 0.4 for those from 90 to 150, and none under 90 was compared. For a line near 90 cm⁻¹ that pressure softens fast, they were −5.9 and −4.4.", "Polar modes are taken at their transverse frequencies.", "The remaining notes are on the crystal's structure and ground state.", "The gap in r²SCAN is typically 20 to 30% too narrow, by our tests."], "caution": "The crystal's structure or ground state is in some doubt; see the notes after the results.", "values": {"highest_mode_slope_cm-1_per_GPa": 3.9, "highest_mode_gruneisen_parameter": 1.07, "least_gruneisen_parameter_of_modes_from_50_cm-1": 1.07, "modes": [{"frequency_cm-1": 142, "symmetry": "Eu", "allowed_in": "infrared", "gruneisen_parameter": 2.7, "slope_cm-1_per_GPa": 2.2, "kinetic_energy_and_motion": "Zn 58%, Mg 27%, O 15%"}, {"frequency_cm-1": 199, "symmetry": "Eg", "allowed_in": "Raman", "gruneisen_parameter": 2.29, "slope_cm-1_per_GPa": 2.6, "kinetic_energy_and_motion": "Mg 58%, O 42%"}, {"frequency_cm-1": 293, "symmetry": "A2u", "allowed_in": "infrared", "gruneisen_parameter": 1.58, "slope_cm-1_per_GPa": 2.6, "kinetic_energy_and_motion": "Zn 53%, O 41%; stretches Zn–O"}, {"frequency_cm-1": 327, "symmetry": "Eu", "allowed_in": "infrared", "gruneisen_parameter": 2.39, "slope_cm-1_per_GPa": 4.5, "kinetic_energy_and_motion": "O 90%"}, {"frequency_cm-1": 346, "symmetry": "Eg", "allowed_in": "Raman", "gruneisen_parameter": 2.49, "slope_cm-1_per_GPa": 4.9, "kinetic_energy_and_motion": "O 58%, Mg 42%; stretches Mg–O"}, {"frequency_cm-1": 376, "symmetry": "A2u", "allowed_in": "infrared", "gruneisen_parameter": 2.11, "slope_cm-1_per_GPa": 4.5, "kinetic_energy_and_motion": "Mg 54%, O 44%; stretches Mg–O"}, {"frequency_cm-1": 384, "symmetry": "Eu", "allowed_in": "infrared", "gruneisen_parameter": 2.43, "slope_cm-1_per_GPa": 5.3, "kinetic_energy_and_motion": "O 64%, Mg 36%; stretches Mg–O"}, {"frequency_cm-1": 411, "symmetry": "A1g", "allowed_in": "Raman", "gruneisen_parameter": 1.08, "slope_cm-1_per_GPa": 2.5, "kinetic_energy_and_motion": "Mg 58%, O 42%"}, {"frequency_cm-1": 595, "symmetry": "A2u", "allowed_in": "infrared", "gruneisen_parameter": 1.15, "slope_cm-1_per_GPa": 3.9, "kinetic_energy_and_motion": "O 85%; stretches Mg–O"}, {"frequency_cm-1": 635, "symmetry": "A1g", "allowed_in": "Raman", "gruneisen_parameter": 1.07, "slope_cm-1_per_GPa": 3.9, "kinetic_energy_and_motion": "O 58%, Mg 42%; stretches Mg–O"}], "bulk_modulus_GPa": 175, "percent_change_of_axes_for_1_percent_of_volume": {"a": 0.34, "c": 0.33}}, "structure": {"cell": {"a": 2.991, "c": 7.307}, "sites": [["Mg", "2d", "1/3", "2/3", 0.3341], ["Zn", "1a", 0, 0, 0], ["O", "1b", 0, 0, 0.5], ["O", "2d", "1/3", "2/3", 0.8283]], "relaxed_in": "r²SCAN", "starting_structure": "a calculated one from the Materials Project"}, "ground_state": {"method": "r²SCAN", "program": "dft", "energy_above_hull_meV_per_atom": 34, "magnetic_order": "none"}, "notes_on_the_results": {"notes": ["A separate calculation of its harmonic spectrum, by frozen waves, found no imaginary mode at its own wavevectors.", "The remaining notes are on the crystal's structure and ground state.", "Learned potentials relaxed some other structures of this formula and put them higher, and DFT didn't calculate them, so one may still be lower."]}, "run_times": {"this_property": ["r²SCAN relaxation in a fixed cell, 5 runs (6 atoms, 735 k-points): from 6 s (1 step) to 10 s (4 steps) on 4 vCPUs (AMD EPYC), summing to 37 s.", "r²SCAN DFPT Γ-point phonons with their ground state, 3 runs (6 atoms, 243 k-points): 26 to 27 s each on 4 vCPUs (Intel Xeon), summing to 79 s.", "Together these used 7.7 vCPU-minutes."]}}